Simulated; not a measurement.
{"material": "amorphous Si₅₄Ca₄₆ oxynitride with 10% N", "family": "silicate glasses and oxynitrides", "design": {"base": "Si", "second": "Ca", "second_percent": 46, "third": null, "third_percent": 0, "fourth": null, "fourth_percent": 0, "nitrogen": 10}, "nominal_atomic_percent": {"Ca": 18.65, "N": 5.95, "O": 53.51, "Si": 21.89}, "method": "One cell of this glass, which learned potentials quenched from the melt and DFT then relaxed. One cell's values scatter about the glass's. Springs kept the hot anions from pairing. So fast a quench leaves more disorder than a real glass has, and the composition may really crystallise or unmix. VASP then calculated the cells in r²SCAN+rVV10 at one k-point, without spin. A cell counts as relaxed if no force is over 0.15 eV/Å. A learned potential proposes how the ions follow a strain or a field, and directions in which it slides are pinned. That can leave one cell's modulus a fifth too high. The moduli are Voigt's averages, an upper bound. Neighbours are counted within 1.32 times the cation's usual distance to its three nearest anions, and their means are over the cations. The mean bond length averages each kind of bond's median. The formation energy is from the elements' crystals and molecules, whose runs had their own cutoff and k-meshes, with no correction. The electrons' responses are plain r²SCAN's. The spectrum is of independent electrons on a finer mesh, with the empty bands raised by HSE06's shift. Tauc's line is fitted where α is 30,000 to 200,000 per cm, and no gap is given where it ends well below the cells' lowest transitions. The index is at 633 nm, from ε∞ in a finite field, with that spectrum's dispersion.", "check_against_measurements": {"summary": "Against measurements on dense films and bulk glasses of oxides and oxynitrides, this method's mean error, and its root-mean-square error in a change, were: density 1% low and 5% (45 cases); Young's modulus 18% low and 21% (29 cases); index 1% high and 3% (34 cases); dielectric constant κ 3% low and 37% (76 cases); Tauc gap 13% low and 23% (31 cases, and 1 with no value). Over amorphous materials of all sorts, they were 1% high and 2% for 50 bond lengths, and 1% high and 13% for 53 coordination numbers. No formation energy or thermal conductivity was compared.", "properties": {"density": {"bar": "met", "least_change_taken_as_resolved": "12%"}, "Young's modulus": {"bar": "missed, with an error in a change of 21% (23% among films), against a bar of 11% and 64% for predicting no change", "least_change_taken_as_resolved": "26%"}, "refractive index": {"bar": "missed, with an error in a change of 4.1% among films, against a bar of 3.5% and 19% for predicting no change", "least_change_taken_as_resolved": "7%"}, "dielectric constant κ": {"bar": "missed, with an error in a change of 37% (45% among films), against a bar of 15% and 90% for predicting no change", "least_change_taken_as_resolved": "57%"}, "Tauc gap": {"bar": "missed, with an error in a change of 23%, against a bar of 9% and 39% for predicting no change", "least_change_taken_as_resolved": "26%"}, "mean bond length": {"bar": "missed, with an error in a change of 2.7% among films, against a bar of 2% and 22% for predicting no change", "least_change_taken_as_resolved": "4%"}, "mean coordination number": {"bar": "missed, with an error in a change of 13% (15% among films), against a bar of 10% and 69% for predicting no change", "least_change_taken_as_resolved": "17%"}}}, "atoms_in_the_cell": {"Ca": 19, "N": 6, "O": 54, "Si": 22}, "density_g_per_cm3": 2.815, "youngs_modulus_gpa": 87.063, "mean_coordination": 4.854, "mean_bond_length_angstrom": 2.057, "formation_energy_ev_per_atom": -3.003, "static_dielectric_constant": 8.352, "refractive_index": 1.678, "tauc_gap_ev": 5.601, "bulk_modulus_gpa": 72.94, "shear_modulus_gpa": 33.458, "electronic_dielectric_constant": 2.761, "hse06_gap_between_levels_at_gamma_ev": 4.8, "failures": [], "structure_from_the_learned_potential": {"cubic_cell_side_angstrom": 11.129, "positions_angstrom": {"Ca": [[7.149, 7.014, 10.28], [6.869, 1.082, 0.915], [1.8, 1.893, 4.712], [10.677, 7.728, 6.491], [7.455, 1.864, 6.896], [10.992, 4.78, 4.775], [5.699, 4.737, 1.381], [9.009, 9.723, 8.92], [2.195, 5.687, 10.329], [1.498, 7.25, 2.27], [9.499, 10.331, 1.222], [7.733, 9.607, 5.088], [3.506, 5.032, 4.558], [9.62, 4.015, 1.165], [4.265, 0.709, 7.098], [9.957, 4.603, 8.914], [1.021, 1.351, 10.19], [2.208, 10.463, 1.146], [10.221, 0.199, 6.232]], "N": [[4.209, 6.69, 2.852], [0.052, 0.552, 3.97], [8.974, 1.552, 2.369], [9.646, 9.349, 3.533], [7.706, 4.045, 7.855], [0.216, 3.087, 2.819]], "O": [[0.748, 9.435, 5.225], [5.954, 8.903, 6.694], [10.05, 6.778, 4.38], [1.648, 5.203, 3.321], [3.747, 2.651, 4.032], [7.204, 10.112, 1.777], [9.389, 5.864, 10.748], [9.346, 1.118, 8.18], [5.158, 2.64, 0.81], [5.914, 7.871, 1.089], [1.026, 9.382, 2.637], [6.801, 6.524, 7.428], [3.25, 3.596, 10.24], [2.886, 1.778, 8.429], [4.991, 6.907, 5.362], [1.029, 10.157, 10.328], [2.929, 1.239, 0.281], [9.443, 5.896, 7.105], [8.255, 3.117, 4.58], [1.622, 5.807, 6.085], [2.476, 8.896, 6.974], [9.086, 8.437, 10.971], [7.82, 4.757, 2.521], [7.826, 7.65, 2.887], [5.727, 8.882, 3.608], [10.975, 8.531, 8.587], [3.197, 8.459, 1.075], [9.179, 9.475, 6.678], [5.547, 2.007, 5.8], [2.798, 11.116, 5.553], [2.375, 8.01, 9.392], [0.974, 3.335, 6.29], [2.821, 3.561, 1.63], [0.749, 4.942, 0.854], [6.633, 4.804, 10.348], [3.235, 8.682, 4.481], [6.858, 8.92, 9.2], [3.243, 4.254, 7.555], [4.348, 7.219, 7.914], [0.186, 0.762, 1.232], [10.204, 7.115, 1.861], [4.352, 9.753, 8.56], [7.467, 2.332, 9.85], [8.262, 0.655, 5.051], [0.491, 7.53, 10.943], [6.374, 0.092, 7.814], [5.285, 3.052, 8.674], [0.968, 4.887, 8.576], [10.069, 2.669, 10.238], [4.226, 6.129, 0.202], [5.804, 4.077, 4.024], [8.722, 0.283, 10.579], [7.626, 5.453, 5.274], [6.419, 1.656, 3.34]], "Si": [[3.654, 3.148, 8.702], [3.375, 8.482, 8.232], [5.553, 7.319, 6.828], [4.541, 7.818, 4.024], [2.362, 9.593, 5.51], [7.927, 5.41, 6.895], [5.988, 9.739, 8.178], [10.035, 7.204, 0.227], [9.453, 7.708, 3.231], [8.069, 1.643, 3.778], [0.882, 8.671, 9.769], [10.73, 1.498, 2.578], [1.353, 4.126, 2.122], [6.722, 8.693, 2.267], [5.304, 2.484, 4.303], [0.052, 9.999, 3.756], [4.304, 7.329, 1.257], [1.64, 4.58, 7.138], [3.587, 2.664, 0.501], [7.428, 4.441, 4.033], [6.73, 3.691, 9.2], [8.962, 1.603, 9.694]]}}, "structure_relaxed_by_dft": {"cubic_cell_side_angstrom": 11.115, "positions_angstrom": {"Ca": [[7.165, 7.003, 10.27], [6.872, 1.094, 0.913], [1.79, 1.894, 4.7], [10.668, 7.708, 6.485], [7.459, 1.85, 6.885], [10.973, 4.777, 4.764], [5.683, 4.741, 1.371], [9.022, 9.715, 8.919], [2.182, 5.688, 10.319], [1.504, 7.239, 2.259], [9.482, 10.323, 1.229], [7.732, 9.585, 5.081], [3.497, 5.024, 4.545], [9.613, 4.017, 1.165], [4.257, 0.711, 7.098], [9.949, 4.596, 8.911], [1.001, 1.363, 10.177], [2.181, 10.463, 1.144], [10.218, 0.185, 6.218]], "N": [[4.203, 6.676, 2.838], [0.054, 0.548, 3.954], [8.966, 1.555, 2.355], [9.629, 9.334, 3.54], [7.692, 4.03, 7.831], [0.223, 3.082, 2.814]], "O": [[0.744, 9.422, 5.221], [5.94, 8.893, 6.684], [10.022, 6.762, 4.391], [1.64, 5.202, 3.328], [3.739, 2.633, 4.006], [7.191, 10.105, 1.775], [9.376, 5.855, 10.737], [9.364, 1.123, 8.172], [5.158, 2.64, 0.806], [5.908, 7.853, 1.08], [1.011, 9.357, 2.62], [6.802, 6.515, 7.418], [3.241, 3.599, 10.226], [2.859, 1.781, 8.41], [4.987, 6.886, 5.352], [1.007, 10.153, 10.294], [2.906, 1.252, 0.289], [9.444, 5.882, 7.101], [8.239, 3.112, 4.568], [1.598, 5.829, 6.087], [2.476, 8.891, 6.978], [9.081, 8.432, 10.975], [7.807, 4.76, 2.509], [7.812, 7.636, 2.876], [5.715, 8.87, 3.604], [10.951, 8.481, 8.583], [3.194, 8.467, 1.071], [9.163, 9.465, 6.679], [5.544, 1.987, 5.788], [2.791, 11.108, 5.55], [2.372, 8.0, 9.392], [0.969, 3.344, 6.272], [2.836, 3.583, 1.634], [0.748, 4.943, 0.852], [6.62, 4.801, 10.331], [3.228, 8.665, 4.483], [6.879, 8.901, 9.181], [3.238, 4.256, 7.532], [4.345, 7.199, 7.911], [0.183, 0.762, 1.224], [10.195, 7.086, 1.875], [4.361, 9.732, 8.571], [7.456, 2.327, 9.828], [8.265, 0.647, 5.038], [0.499, 7.527, 10.95], [6.375, 0.098, 7.811], [5.271, 3.04, 8.659], [0.97, 4.866, 8.577], [10.053, 2.676, 10.241], [4.201, 6.122, 0.192], [5.795, 4.068, 4.02], [8.713, 0.283, 10.569], [7.621, 5.454, 5.264], [6.415, 1.648, 3.326]], "Si": [[3.64, 3.151, 8.686], [3.376, 8.465, 8.232], [5.546, 7.303, 6.819], [4.53, 7.8, 4.017], [2.358, 9.579, 5.509], [7.923, 5.401, 6.886], [5.996, 9.724, 8.17], [10.029, 7.192, 0.242], [9.436, 7.694, 3.235], [8.064, 1.638, 3.765], [0.878, 8.653, 9.76], [10.717, 1.499, 2.574], [1.357, 4.128, 2.121], [6.709, 8.682, 2.261], [5.298, 2.471, 4.29], [0.051, 9.98, 3.749], [4.293, 7.324, 1.246], [1.633, 4.588, 7.128], [3.584, 2.672, 0.5], [7.418, 4.443, 4.026], [6.716, 3.687, 9.18], [8.953, 1.606, 9.685]]}}, "run_times": ["melt and quench on the learned potential PET-MAD-S 1.6 (with VASP's single points, to correct its pressure), 6 runs (99 to 101 atoms): 6,781 to 9,220 s each on 4 vCPUs (AMD EPYC).", "r²SCAN+rVV10 relaxation in VASP, 6 runs (99 to 101 atoms): 389 to 1,081 s each on 16 vCPUs (AMD EPYC, Intel Xeon).", "r²SCAN response to a field in VASP, 4 runs (99 to 101 atoms): 1,285 to 5,100 s each on 16 vCPUs (AMD EPYC).", "r²SCAN+rVV10 force constants in VASP, 4 runs (99 to 101 atoms): 504 to 908 s each on 16 vCPUs (AMD EPYC).", "r²SCAN+rVV10 elastic constants in VASP, 6 runs (99 to 101 atoms): 791 to 1,356 s each on 16 vCPUs (AMD EPYC).", "HSE06 levels in VASP, 4 runs (99 to 101 atoms): 177 to 248 s each on 16 vCPUs (AMD EPYC).", "r²SCAN optical spectrum in VASP, 4 runs (99 to 101 atoms): 659 to 1,533 s each on 16 vCPUs (AMD EPYC)."]}